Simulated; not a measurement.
{"formula": "Co5Ir3", "space_group": "Cmmm", "property": "electric field gradients and quadrupole couplings", "method": {"name": "r²SCAN", "program": "dft", "known_error": "These runs use the DFT code's usual PAW data, as the ground state did."}, "notes": ["The gradients are for atoms at rest. Vzz is the tensor's principal value of largest size. A coupling is the size of eQVzz/h, for the isotope's tabulated quadrupole moment Q (Stone, IAEA, INDC(NDS)-0833, 2021). A site's number counts its element's sites in the structure's order.", "Spin–orbit coupling is left out, which can move the gradients at and beside Ir. In our tests it moved some heavy elements' by next to nothing, and Bi's in Bi₂Se₃ by over half.", "The gradients are those of the magnetic state, whose order, uneven filling of the orbitals or slight distortion can give a site a gradient or an asymmetry that the structure's symmetry forbids. Where it makes a site's atoms differ, the largest is given. An NQR line leaves out the hyperfine field of that order, which would split it.", "The remaining notes are on the crystal's structure and ground state.", "r²SCAN puts the magnetic metals Cr, Fe and Co too low in energy beside many of their compounds, so one that has been made can seem unstable, most of all where that element is among its competing phases.", "The magnetic orders were compared without spin–orbit coupling, which is strong on Ir, and can change which is lowest.", "r²SCAN can give a metal moments that are too large, or that the real one lacks, and can choose the wrong order."], "caution": "Some of these results are doubtful; see the notes after them.", "values": {"sites": {"Co1": {"Vzz_1e21_V_per_m2": 0.2, "asymmetry": 0.88, "isotope": "59Co", "quadrupole_coupling_size_MHz": 2.07, "highest_NQR_line_MHz": 0.406}, "Co2": {"Vzz_1e21_V_per_m2": 1.73, "asymmetry": 0.37, "isotope": "59Co", "quadrupole_coupling_size_MHz": 17.5, "highest_NQR_line_MHz": 3.71}, "Co3": {"Vzz_1e21_V_per_m2": 0.39, "asymmetry": 0.66, "isotope": "59Co", "quadrupole_coupling_size_MHz": 3.98, "highest_NQR_line_MHz": 0.813}, "Ir1": {"Vzz_1e21_V_per_m2": -6.17, "asymmetry": 0.42, "Vzz_axis": "along b", "isotope": "191Ir", "quadrupole_coupling_size_MHz": 122, "highest_NQR_line_MHz": 62.6}, "Ir2": {"Vzz_1e21_V_per_m2": 3.06, "asymmetry": 0.55, "Vzz_axis": "along a", "isotope": "191Ir", "quadrupole_coupling_size_MHz": 60.4, "highest_NQR_line_MHz": 31.7}}}, "structure": {"cell": {"a": 7.272, "b": 7.444, "c": 3.697}, "sites": [["Co", "2a", 0, 0, 0], ["Co", "4e", 0.25, 0.25, 0], ["Co", "4h", 0.2478, 0, 0.5], ["Ir", "2b", 0.5, 0, 0], ["Ir", "4j", 0, 0.2409, 0.5]], "relaxed_in": "r²SCAN", "starting_structure": "a calculated one from the Alexandria database"}, "ground_state": {"method": "r²SCAN", "program": "dft", "energy_above_hull_meV_per_atom": 61, "magnetic_order": "ferromagnetic"}, "notes_on_the_results": {"notes": ["By Löwdin's projections in the DFT code, Ir1's d orbitals hold 8.05 electrons, and dxy + dx²−y² − (dxz + dyz)/2 − dz² is +0.06, with z along the axis of Vzz; Ir2's d orbitals hold 8.12 electrons, and dxy + dx²−y² − (dxz + dyz)/2 − dz² is −0.07, with z along the axis of Vzz. These counts move charge from anions to cations, so they compare only between sites with like neighbours, and to about 0.03 electron. A positive imbalance makes Vzz more positive, but uneven p orbitals, which aren't counted, often outweigh it.", "The gradient at Ir1 and Ir2 is less sure than the known error says.", "At Co1, Co2 and Co3, a coarser mesh of k-points may change the gradient by up to a quarter, or by 0.04 × 10²¹ V/m² where it is small.", "Where the asymmetry is near 1, Vzz's sign and axis say little.", "The remaining notes are on the crystal's structure and ground state.", "Another structure of this formula, one from Alexandria in space group C2/c, lies 27 meV per atom below the crystal."]}, "run_times": {"this_property": ["r²SCAN single point with electric field gradients (8 atoms, 3,840 k-points, spin-polarised): 2.4 min on 16 vCPUs (Intel Xeon).", "r²SCAN single point with electric field gradients on a coarser k-mesh as a check (8 atoms, 1,728 k-points, spin-polarised): 1.7 min on 16 vCPUs (Intel Xeon).", "r²SCAN single point (8 atoms, 900 k-points, spin-polarised): 60 s on 16 vCPUs (AMD EPYC).", "Together these used 81 vCPU-minutes."]}}